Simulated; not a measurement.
{"formula": "Ca4ZnGa3", "space_group": "Pmm2", "property": "surface energy and work function", "of": {"face": "(0 0 1)", "terminations": ["Ca, with Ga at 0.88 Å, Ga at 2.44 Å, Ca at 3.33 Å, Ca at 5.71 Å and Ga at 6.67 Å beneath it as cut", "Ca, with Zn at 1.01 Å beneath it as cut"]}, "method": {"name": "r²SCAN on a slab", "program": "dft", "known_error": "In our r²SCAN tests, work functions were 0.2 eV too low on average and up to 0.7 (37 faces of 16 crystals), and five elements' mean surface energies within 21% of measurement; compounds' are untested."}, "notes": ["The surface stress is rough: in our test on one face of a metal, it went from 0.8 to 1.9 N/m with the mesh and the thickness.", "The cut breaks 22.2 Ca–Ca (3.85 Å), 5.6 Ca–Ga (3.29 Å) and 5.6 Ca–Zn (3.41 Å) bonds per nm², for the two new faces together.", "The slab's two sides differ, so its energy and stress are their means, and any pair of numbers is in the order of the terminations.", "The slab is bare and stoichiometric. A learned potential (PET-OMat) chose its cut and starting positions, from which r²SCAN relaxed it, with its middle held. A reconstruction may have been missed, and no other thickness was tried."], "structure": {"cell": {"a": 4.058, "b": 4.434, "c": 11.458}, "sites": [["Ca", "1a", 0, 0, 0], ["Ca", "1b", 0, 0.5, 0.2904], ["Ca", "1c", 0.5, 0, 0.4987], ["Ca", "1d", 0.5, 0.5, 0.7903], ["Zn", "1a", 0, 0, 0.7021], ["Ga", "1b", 0, 0.5, 0.5823], ["Ga", "1c", 0.5, 0, 0.213], ["Ga", "1d", 0.5, 0.5, 0.077]], "relaxed_in": "r²SCAN", "starting_structure": "a calculated one from the Alexandria database", "slab": {"atoms": 8, "thickness_A": 11.5, "surface_cell": {"a": 4.06, "b": 4.43, "gamma": 90.0}}}, "values": {"mean_surface_energy_J_per_m2": 0.53, "work_function_eV": [2.75, 2.8], "mean_tensile_surface_stress_averaged_over_directions_N_per_m": 0.9, "outer_atoms_move_out_from_slab_middle_A": [{"Ca": -0.01}, {"Ca": -0.03}]}, "ground_state": {"method": "r²SCAN", "program": "dft", "energy_above_hull_meV_per_atom": 18, "magnetic_order": "none"}, "notes_on_the_results": {"notes": ["Another cut of this face gives 0.53 J/m², as the mean of its two sides."]}, "run_times": {"this_property": ["The learned potential PET-OMat, first guess at the structure, which DFT may not use (8 atoms): 11 s on 4 vCPUs (AMD EPYC).", "The learned potential PET-OMat, screening and relaxations of candidate slabs, 3 runs (at most 112 atoms): from 36 s (1 face) to 3.6 min (13 faces) on 16 vCPUs (AMD EPYC), summing to 5.0 min.", "r²SCAN relaxation in a fixed cell, 4 runs (cell with vacuum): from 7 s (8 atoms, 81 k-points, 3 steps) to 86 s (24 atoms, 36 k-points, 5 steps) on 16 vCPUs, summing to 2.5 min.", "r²SCAN single point, 2 runs (8 atoms, 182 k-points, cell with vacuum): 69 to 75 s each on 4 vCPUs (Intel Xeon).", "r²SCAN single point, 5 runs: from 12 s (8 atoms, 1,092 k-points) to 56 s (24 atoms, 65 k-points, cell with vacuum) on 16 vCPUs, summing to 2.5 min.", "Together these used 2.8 vCPU-hours.", "These runs were for 4 cuts of its faces together."]}}